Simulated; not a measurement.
{"formula": "Sr3Cu6Ga5", "space_group": "Immm", "property": "Bader charges", "method": {"name": "r²SCAN, with Bader's analysis of the density", "program": "our DFT code", "known_error": "In our tests on over 100 crystals, our DFT code's and VASP's mean charges of an element differed by 0.01 e in the median, and by about 0.3 e at most, in perchlorates, where our DFT code's match a calculation with all the electrons."}, "notes": ["Sites are numbered by element in the order of the structure's list, and are given only where an element's atoms differ by 0.05 e or more.", "A Bader charge is not an oxidation state: in a salt it's usually smaller, and in an alloy it also counts how the atoms share the space.", "Our own script averages the atoms' charges, and gives any maximum of the density on a bond between two like atoms of a non-metal or metalloid to those atoms.", "Electrons between the atoms, as in an electride, count as an atom's unless the density has a maximum there."], "structure": {"cell": {"a": 4.216, "b": 10.261, "c": 12.319}, "sites": [["Sr", "2a", 0, 0, 0], ["Sr", "4i", 0, 0, 0.2964], ["Cu", "4h", 0, 0.195, 0.5], ["Cu", "8l", 0, 0.2918, 0.1104], ["Ga", "2d", 0.5, 0, 0.5], ["Ga", "8l", 0, 0.3106, 0.3228]], "relaxed_in": "r²SCAN", "starting_structure": "a calculated one from the Alexandria database"}, "values": {"mean_charges_e": {"Sr": 1.33, "Cu": -0.38, "Ga": -0.34}, "charges_of_unlike_sites_e": {"Sr1": 1.37, "Sr2": 1.31, "Cu1": -0.27, "Cu2": -0.44, "Ga1": -0.2, "Ga2": -0.38}, "mean_basin_volumes_Å3": {"Sr": 19.2, "Cu": 16.3, "Ga": 22.2}}, "ground_state": {"method": "r²SCAN", "program": "our DFT code", "energy_above_hull_meV_per_atom": 70, "magnetic_order": "none"}, "run_times": {"this_property": ["Our DFT code, r²SCAN single point with Bader charges (14 atoms, 324 k-points): 17 s on 16 vCPUs (AMD EPYC)."]}}